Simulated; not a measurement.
{"formula": "Sc8P3NS4", "space_group": "R-3m", "property": "relaxed structure and formation energy", "method": {"name": "r²SCAN", "program": "dft", "known_error": "On compounds other than oxides and halides in our tests, it missed measured formation enthalpies by 0.06 eV per atom and volumes by 1.6% on average. Its competing phases and elements may have used any of our builds. Put on one zero, their energies agreed within 0.13 meV per atom in nine of ten, but about one magnetic run in fifty ended in another state."}, "notes": ["A learned potential took the relaxation's first steps, and DFT finished it. No distortion of lower symmetry was looked for, except any that an order of spins or orbitals brings, so the crystal may be unstable against one.", "The hull is built from a list of measured and predicted phases of these elements, in the same method. Most of those were relaxed by a learned potential and then loosely by DFT, which in a few left the potential's cell as it was.", "In our tests the cohesive energies of 22 transition metals missed by 0.4 eV per atom on average, and a compound carries its elements' errors in proportion.", "The states at the Fermi level are averaged over about 0.1 eV.", "A label such as Sc1 counts that element's sites, in the structure's order.", "Our list of phases has no other structure of this formula, so none was compared."], "values": {"formation_energy_eV_per_atom": -1.944, "energy_above_hull_meV_per_atom": 70, "cohesive_energy_eV_per_atom": 5.63, "band_gap_eV": 0.0, "states_at_fermi_level_per_eV_per_atom": 0.35, "unenhanced_sommerfeld_coefficient_mJ_per_K2_per_mol_of_atoms": 0.83, "density_g_per_cm3": 3.56, "volume_Å3_per_atom": 17.36, "magnetic_order": "none", "dimensions_of_bonding": 3, "is_polar": false, "nearest_neighbours_Å": {"Sc–N": 2.38, "Sc–P": 2.56, "Sc–S": 2.62}, "neighbours": {"Sc1": "3 P at 2.56 Å, 3 S at 2.62 Å and 9 Sc (3 at 3.60 and 6 at 3.65 Å) [ScP₃S₃ octahedron]", "Sc2": "1 N at 2.38 Å, 2 P at 2.57 Å, 3 S (2 at 2.63 and 1 at 2.80 Å) and 7 Sc at 3.34 to 3.65 Å [ScNP₂S₃ octahedron, angles 84 to 95°]", "P": "6 Sc (2 at 2.56 and 4 at 2.57 Å)", "N": "6 Sc at 2.38 Å", "S1": "6 Sc at 2.80 Å", "S2": "6 Sc (2 at 2.62 and 4 at 2.63 Å)"}, "lowest_mixture_of_other_formulas": [{"formula": "Sc2PS", "space_group": "R-3m", "share_of_atoms": 0.5, "formation_energy_eV_per_atom": -1.966, "structure_is_by_analogy": true}, {"formula": "Sc3PS2", "space_group": "Immm", "share_of_atoms": 0.375, "formation_energy_eV_per_atom": -2.025, "structure_is_from": "Alexandria"}, {"formula": "ScN", "space_group": "Fm-3m", "share_of_atoms": 0.125, "formation_energy_eV_per_atom": -2.18, "structure_is_from": "the Materials Project"}], "energy_above_that_mixture_meV_per_atom": 70}, "structure": {"cell": {"a": 7.297, "c": 18.067}, "sites": [["Sc", "6c", 0, 0, 0.247], ["Sc", "18h", 0.1551, 0.8449, 0.5748], ["P", "9d", 0.5, 0, 0.5], ["N", "3b", 0, 0, 0.5], ["S", "3a", 0, 0, 0], ["S", "9e", 0.5, 0, 0]], "relaxed_in": "r²SCAN", "before_relaxation": {"source": "a calculated one from the Alexandria database", "space_group": "R-3m", "cell": {"a": 7.308, "c": 18.098}, "sites": [["Sc", "6c", 0, 0, 0.2473], ["Sc", "18h", 0.1552, 0.8448, 0.575], ["P", "9d", 0.5, 0, 0.5], ["N", "3b", 0, 0, 0.5], ["S", "3a", 0, 0, 0], ["S", "9e", 0.5, 0, 0]]}}, "notes_on_the_results": {"notes": ["Through its 3 P and 3 S, Sc1 shares edges with 12 Sc, and corners with 6 Sc (Sc–P/S–Sc 180°). Through its 2 P, 1 N and 3 S, Sc2 shares edges with 12 Sc, and corners with 6 Sc (Sc–N/P/S–Sc 180°).", "The formation energy is relative to hcp Sc (ferromagnetic in r²SCAN, unlike the real metal; the moments lower that metal by about 40 meV per Sc atom), black P (measured enthalpies usually start from red P or else from white P, which lies higher), N₂ molecules and orthorhombic S₈.", "No lower state came from starting with parallel spins."]}, "run_times": {"relaxation_and_ground_state": ["The learned potential PET-MAD, first guess at the structure, which DFT may not use (16 atoms): 10 s on 4 vCPUs (AMD EPYC).", "r²SCAN single point, 4 runs (16 atoms): from 6 s (5×5×5 k-mesh, light settings) to 14 s (50 k-points, spin-polarised) on 4 vCPUs (AMD EPYC), summing to 40 s.", "r²SCAN single point (16 atoms, 9×9×9 k-mesh): 13 s on 16 vCPUs (AMD EPYC).", "r²SCAN relaxation (16 atoms, 5×5×5 k-mesh, 5 steps): 8 s on 16 vCPUs (AMD EPYC).", "r²SCAN single point with band energies (16 atoms, 196 k-points, bands at 101 k-points): 15 s on 16 vCPUs (AMD EPYC).", "Together these used 13 vCPU-minutes."]}}